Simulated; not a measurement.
{"material": "Sn on AlGaSb₂(110)", "family": "semiconductors under one contact", "design": {"semiconductor": "AlGaSb2", "face": "(110)", "contact": "Sn"}, "name": "Sn on AlGaSb₂(110)", "semiconductor": "AlGaSb2", "semiconductor_face": "(110)", "contact": "Sn", "contact_structure": "white tin", "contact_space_group": "I4_1/amd", "spin": "none, so any magnetic order is left out", "terminating_element": null, "segregated_element": null, "method": "Periodic cells of alternating semiconductor and contact, each with two interfaces and its own orientation of the contact, which takes the strain. The learned potential PET-MAD chose each cell's endings and arrangement. Our DFT code then relaxed all but the semiconductor's middle in r²SCAN (PAW, 480 eV). A barrier joins r²SCAN's Fermi level to the bulk's HSE06 band edges through the electrostatic potential in that middle, with spin–orbit coupling in the valence edge. It and the interface energy are means of the cell's two interfaces. The interface energy is against the bulk semiconductor and the strained contact, whose strain energy is the learned potential's, at the chemical potentials given, which are in the middle of any range that is left free, and against the pure element for any added atoms. That with no reservoir has each cell at the potentials that favour it least, of those that the two crystals allow with the difference between the two mixed elements held as given. A relaxation has settled once its forces are under 0.12 eV/Å and the next step promises under 0.03 eV, or once they are under 0.35 eV/Å and two steps have gained under 0.03 eV.", "check_against_measurements": {"summary": "The calculated electron barriers were compared with 84 published values, for cleanly laid metals and a few silicides on 16 semiconductors, and their difference between two semiconductors under one contact was 0.42 eV off (root mean square), or 0.38 eV without two partly finished cases. Diamond, SiC, GaN and ZnO were then set aside, as their barriers had been 0.6 to 1.2 eV off in separate checks of changing the contact, and on the other eleven it was 0.30 eV off, against 0.58 eV for predicting none, with barriers that were 0.16 eV too low on average, and nearly 0.4 eV on ZnS, ZnTe and CdTe. The difference between two contacts on one III–V crystal was worse than predicting none, and so was that between two nitrides or other such compounds on Si or Ge. On Ge, counting a later comparison, six of the seven contacts that were calculated under 0.35 eV measure 0.49 to 0.60. The ordered alloys, InAs, GaSb, AlSb, AlP, BP, BAs, BeTe, CdSe, the polar faces of CdS, compound contacts on any of these but Si and Ge, hole barriers, interface energies and the effect of changing the face are unchecked.", "properties": {"electron barrier": {"bar": "missed, with an error in a change of 0.42 eV, against a bar of 0.40 and 1.50 for predicting no change, once two partly finished cases are counted", "least_change_taken_as_resolved": "0.45 eV"}}, "failed": {"a barrier's change between two contacts on one III–V crystal": "an error in a change of 0.22 eV, against a bar of 0.40 and 0.17 for predicting no change", "a barrier's change between two nitrides or other such compounds on Si or Ge": "an error in a change of 0.36 eV, against a bar of 0.40 and 0.26 for predicting no change"}}, "notes": ["every interface is clean and at 0 K; the search lets the outer 3 to 4 Å of each crystal mix, which for a reactive metal can take up most or all of the contact, as that may be only 11 Å thick", "the search is short and can miss the lowest arrangement, and the barriers have no image lowering or band bending", "the k-mesh is shifted to leave out the zone's centre, so states at a band's very edge aren't sampled; a negative barrier means that the Fermi level lies in the band, and its size is rough", "VASP supplied the band edges' small steps from the k-mesh to the true extrema, and the spin–orbit shift", "the two mixed elements' chemical potentials differ as the energies of formation of AlSb and GaSb do, or as nearly as the contact allows", "AlGaSb₂ is an ordered crystal, which stands for the alloy with equal parts", "a parent compound's calculated gap is 0.2 to 0.4 eV too narrow, so this crystal's is probably narrower than the real alloy's"], "caution": "Some of these results are doubtful; see the notes after them.", "electron_barrier_eV": 0.46, "hole_barrier_eV": 0.39, "hse06_band_gap_eV": 0.85, "interface_energy_J_per_m2": 0.3, "interface_energy_with_no_reservoir_J_per_m2": 0.32, "values_are": "means over the cells", "cells_without_a_result": 0, "barrier_standard_error_eV": 0.07, "barrier_standard_error_is": "from the 0.14 eV by which such a contact's cells usually scatter", "chemical_potentials_against_the_elements_eV": {"Al": -0.3, "Ga": -0.23, "Sb": -0.23, "Sn": 0.0}, "cells": [{"contact_face": "(101)", "contact_strains_percent": [4.5, -2.3], "area_angstrom2": 80.4, "formula": "Al18Ga21Sb39Sn36", "electron_barrier_eV": 0.55, "hole_barrier_eV": 0.3, "interface_energy_J_per_m2": 0.24, "k_mesh": [4, 2, 1], "largest_force_eV_per_angstrom": 0.103, "relaxation_settled": true, "thickest_mixed_layer_angstrom": 0.0, "contact_atoms": 36, "contact_atoms_over_3.6_angstrom_from_the_semiconductors": 24, "structure_from_the_learned_potential": {"lattice_angstrom": [[0.0, 6.152, 0.0], [-13.075, 0.0, 0.0], [-0.054, 3.067, 41.899]], "species": ["Sn", "Sn", "Sn", "Sn", "Sn", "Sn", "Sn", "Sn", "Sn", "Sn", "Sn", "Sn", "Sn", "Sn", "Ga", "Ga", "Ga", "Sb", "Sb", "Sb", "Sb", "Sb", "Sb", "Al", "Al", "Al", "Ga", "Ga", "Ga", "Sb", "Sb", "Sb", "Sb", "Al", "Sb", "Al", "Sb", "Al", "Ga", "Sb", "Ga", "Sb", "Ga", "Sb", "Sb", "Al", "Sb", "Al", "Sb", "Al", "Ga", "Sb", "Ga", "Sb", "Ga", "Sb", "Sb", "Al", "Sb", "Al", "Sb", "Al", "Ga", "Sb", "Ga", "Sb", "Ga", "Sb", "Sb", "Sb", "Al", "Al", "Sb", "Al", "Ga", "Ga", "Ga", "Sb", "Sb", "Sb", "Al", "Al", "Al", "Sb", "Sb", "Sb", "Sb", "Sb", "Sb", "Ga", "Ga", "Ga", "Sn", "Sn", "Sn", "Sn", "Sn", "Sn", "Sn", "Sn", "Sn", "Sn", "Sn", "Sn", "Sn", "Sn", "Sn", "Sn", "Sn", "Sn", "Sn", "Sn", "Sn", "Sn"], "cartesian_positions_angstrom": [[-9.174, 2.21, -17.052], [-12.515, 2.198, -17.052], [-5.958, 5.289, -17.041], [-12.447, 5.338, -17.042], [-2.691, 2.13, -17.046], [-9.235, 5.35, -17.042], [-5.917, 2.135, -17.052], [-2.671, 5.283, -17.025], [-10.887, 2.858, -14.435], [-4.344, 4.865, -14.352], [-6.503, 2.997, -14.336], [-2.188, 2.998, -14.325], [-8.735, 4.727, -14.244], [-13.036, 4.734, -14.248], [-8.717, 6.131, -11.996], [0.016, 6.134, -11.998], [-4.35, 0.014, -12.041], [-6.535, 1.498, -11.919], [-2.164, 1.5, -11.912], [-10.886, 1.491, -11.935], [-4.354, 4.63, -9.845], [-8.706, 4.627, -9.8], [0.004, 4.626, -9.802], [-6.529, 3.1, -9.788], [-2.176, 3.102, -9.784], [-10.889, 3.102, -9.802], [-4.355, 6.142, -7.639], [-8.713, 6.161, -7.619], [0.004, 6.16, -7.62], [-6.526, 1.538, -7.629], [-10.891, 1.544, -7.635], [-2.181, 1.537, -7.628], [-8.716, 4.62, -5.448], [-10.896, 3.076, -5.448], [-4.358, 4.62, -5.448], [-6.537, 3.076, -5.448], [0.0, 4.62, -5.448], [-2.179, 3.076, -5.448], [-8.716, 0.0, -3.269], [-10.896, 1.532, -3.269], [-4.358, 0.0, -3.269], [-6.537, 1.532, -3.269], [0.0, 0.0, -3.269], [-2.179, 1.532, -3.269], [-8.716, 4.62, -1.09], [-10.896, 3.076, -1.09], [-4.358, 4.62, -1.09], [-6.537, 3.076, -1.09], [0.0, 4.62, -1.09], [-2.179, 3.076, -1.09], [-8.716, 0.0, 1.09], [-10.896, 1.532, 1.09], [-4.358, 0.0, 1.09], [-6.537, 1.532, 1.09], [0.0, 0.0, 1.09], [-2.179, 1.532, 1.09], [-8.716, 4.62, 3.269], [-10.896, 3.076, 3.269], [-4.358, 4.62, 3.269], [-6.537, 3.076, 3.269], [0.0, 4.62, 3.269], [-2.179, 3.076, 3.269], [-8.716, 0.0, 5.448], [-10.896, 1.532, 5.448], [-4.358, 0.0, 5.448], [-6.537, 1.532, 5.448], [0.0, 0.0, 5.448], [-2.179, 1.532, 5.448], [-0.008, 4.608, 7.625], [-8.719, 4.607, 7.624], [-10.902, 3.072, 7.623], [-6.541, 3.07, 7.621], [-4.364, 4.61, 7.632], [-2.188, 3.071, 7.621], [-0.008, 6.149, 9.797], [-8.727, 6.149, 9.796], [-4.367, 6.136, 9.82], [-6.541, 1.526, 9.801], [-10.904, 1.535, 9.808], [-2.191, 1.528, 9.8], [-10.908, 3.09, 11.973], [-6.55, 3.087, 11.958], [-2.194, 3.088, 11.958], [-8.725, 4.614, 11.979], [-0.015, 4.612, 11.98], [-4.373, 4.616, 12.022], [-10.913, 1.485, 14.112], [-6.561, 1.491, 14.093], [-2.187, 1.491, 14.092], [-4.374, 6.159, 14.213], [-0.007, 6.122, 14.173], [-8.742, 6.124, 14.172], [-13.062, 4.719, 16.423], [-8.763, 4.72, 16.42], [-6.528, 2.996, 16.504], [-2.216, 2.989, 16.506], [-4.368, 4.86, 16.524], [-10.913, 2.847, 16.612], [-6.008, 5.277, 19.207], [-2.753, 2.121, 19.224], [-12.502, 5.334, 19.219], [-5.978, 2.12, 19.217], [-9.295, 5.334, 19.22], [-2.714, 5.277, 19.208], [-9.238, 2.194, 19.222], [-12.582, 2.194, 19.234], [-10.9, 5.283, 22.25], [-1.078, 2.199, 22.072], [-4.362, 5.269, 21.826], [-7.621, 2.202, 22.031], [-7.636, 5.28, 22.03], [-10.893, 2.202, 21.828], [-1.088, 5.276, 22.019], [-4.357, 2.195, 22.245]]}, "structure_relaxed_in_r2scan": {"lattice_angstrom": [[0.0, 6.152, 0.0], [-13.075, 0.0, 0.0], [-0.042, 3.069, 41.832]], "species": ["Sn", "Sn", "Sn", "Sn", "Sn", "Sn", "Sn", "Sn", "Sn", "Sn", "Sn", "Sn", "Sn", "Sn", "Ga", "Ga", "Ga", "Sb", "Sb", "Sb", "Sb", "Sb", "Sb", "Al", "Al", "Al", "Ga", "Ga", "Ga", "Sb", "Sb", "Sb", "Sb", "Al", "Sb", "Al", "Sb", "Al", "Ga", "Sb", "Ga", "Sb", "Ga", "Sb", "Sb", "Al", "Sb", "Al", "Sb", "Al", "Ga", "Sb", "Ga", "Sb", "Ga", "Sb", "Sb", "Al", "Sb", "Al", "Sb", "Al", "Ga", "Sb", "Ga", "Sb", "Ga", "Sb", "Sb", "Sb", "Al", "Al", "Sb", "Al", "Ga", "Ga", "Ga", "Sb", "Sb", "Sb", "Al", "Al", "Al", "Sb", "Sb", "Sb", "Sb", "Sb", "Sb", "Ga", "Ga", "Ga", "Sn", "Sn", "Sn", "Sn", "Sn", "Sn", "Sn", "Sn", "Sn", "Sn", "Sn", "Sn", "Sn", "Sn", "Sn", "Sn", "Sn", "Sn", "Sn", "Sn", "Sn", "Sn"], "cartesian_positions_angstrom": [[-9.15, 2.239, -17.01], [-12.549, 2.226, -17.013], [-5.997, 5.285, -16.992], [-12.428, 5.361, -17.03], [-2.742, 2.131, -17.078], [-9.273, 5.367, -17.038], [-5.888, 2.134, -17.082], [-2.655, 5.281, -16.97], [-10.882, 2.82, -14.453], [-4.348, 4.892, -14.373], [-6.503, 2.979, -14.364], [-2.189, 2.986, -14.355], [-8.742, 4.735, -14.259], [-13.023, 4.738, -14.26], [-8.706, 6.11, -11.992], [0.008, 6.113, -11.994], [-4.349, 0.023, -12.035], [-6.542, 1.511, -11.927], [-2.156, 1.511, -11.923], [-10.886, 1.472, -11.944], [-4.353, 4.634, -9.844], [-8.708, 4.625, -9.794], [0.003, 4.625, -9.796], [-6.53, 3.098, -9.786], [-2.175, 3.099, -9.784], [-10.89, 3.095, -9.81], [-4.355, 6.143, -7.639], [-8.715, 6.158, -7.62], [0.005, 6.157, -7.62], [-6.53, 1.53, -7.624], [-10.892, 1.537, -7.634], [-2.18, 1.529, -7.623], [-8.716, 4.62, -5.448], [-10.896, 3.076, -5.448], [-4.358, 4.62, -5.448], [-6.537, 3.076, -5.448], [0.0, 4.62, -5.448], [-2.179, 3.076, -5.448], [-8.716, 0.0, -3.269], [-10.896, 1.532, -3.269], [-4.358, 0.0, -3.269], [-6.537, 1.532, -3.269], [0.0, 0.0, -3.269], [-2.179, 1.532, -3.269], [-8.716, 4.62, -1.09], [-10.896, 3.076, -1.09], [-4.358, 4.62, -1.09], [-6.537, 3.076, -1.09], [0.0, 4.62, -1.09], [-2.179, 3.076, -1.09], [-8.716, 0.0, 1.09], [-10.896, 1.532, 1.09], [-4.358, 0.0, 1.09], [-6.537, 1.532, 1.09], [0.0, 0.0, 1.09], [-2.179, 1.532, 1.09], [-8.716, 4.62, 3.269], [-10.896, 3.076, 3.269], [-4.358, 4.62, 3.269], [-6.537, 3.076, 3.269], [0.0, 4.62, 3.269], [-2.179, 3.076, 3.269], [-8.716, 0.0, 5.448], [-10.896, 1.532, 5.448], [-4.358, 0.0, 5.448], [-6.537, 1.532, 5.448], [0.0, 0.0, 5.448], [-2.179, 1.532, 5.448], [-0.006, 4.618, 7.623], [-8.72, 4.618, 7.622], [-10.9, 3.076, 7.628], [-6.54, 3.074, 7.626], [-4.363, 4.62, 7.632], [-2.186, 3.074, 7.625], [-0.006, 6.152, 9.798], [-8.726, 6.152, 9.797], [-4.366, 6.141, 9.823], [-6.542, 1.525, 9.802], [-10.903, 1.532, 9.812], [-2.19, 1.525, 9.801], [-10.906, 3.088, 11.989], [-6.548, 3.092, 11.964], [-2.19, 3.092, 11.963], [-8.725, 4.619, 11.972], [-0.013, 4.619, 11.973], [-4.369, 4.627, 12.024], [-10.909, 1.466, 14.124], [-6.565, 1.503, 14.104], [-2.177, 1.504, 14.103], [-4.371, 6.168, 14.215], [-0.013, 6.103, 14.175], [-8.73, 6.104, 14.172], [-13.053, 4.728, 16.443], [-8.776, 4.727, 16.438], [-6.532, 2.98, 16.536], [-2.218, 2.973, 16.541], [-4.372, 4.886, 16.553], [-10.915, 2.809, 16.638], [-6.029, 5.271, 19.168], [-2.791, 2.125, 19.265], [-12.479, 5.357, 19.216], [-5.938, 2.122, 19.251], [-9.323, 5.353, 19.216], [-2.687, 5.273, 19.165], [-9.21, 2.222, 19.19], [-12.612, 2.228, 19.214], [-10.893, 5.253, 22.329], [-1.069, 2.202, 22.059], [-4.356, 5.28, 21.702], [-7.622, 2.205, 22.011], [-7.647, 5.28, 21.99], [-10.891, 2.177, 21.696], [-1.089, 5.28, 21.986], [-4.353, 2.204, 22.321]]}}, {"contact_face": "(110)", "contact_strains_percent": [4.8, -3.4], "area_angstrom2": 53.6, "formula": "Al10Ga12Sb24Sn28", "electron_barrier_eV": 0.33, "hole_barrier_eV": 0.52, "interface_energy_J_per_m2": 0.25, "rough_electron_barriers_at_the_semiconductors_upper_and_lower_faces_from_the_field_in_its_middle_eV": [0.44, 0.22], "k_mesh": [4, 4, 1], "largest_force_eV_per_angstrom": 0.081, "relaxation_settled": true, "thickest_mixed_layer_angstrom": 0.1, "contact_atoms": 28, "contact_atoms_over_3.6_angstrom_from_the_semiconductors": 20, "structure_from_the_learned_potential": {"lattice_angstrom": [[0.0, 6.152, 0.0], [-8.716, 0.0, 0.0], [0.13, -0.471, 41.444]], "species": ["Sn", "Sn", "Sn", "Sn", "Sn", "Sn", "Sn", "Sn", "Sn", "Sb", "Ga", "Ga", "Sb", "Sb", "Sb", "Sb", "Al", "Al", "Sb", "Sb", "Ga", "Ga", "Sb", "Al", "Sb", "Al", "Ga", "Sb", "Ga", "Sb", "Sb", "Al", "Sb", "Al", "Ga", "Sb", "Ga", "Sb", "Sb", "Al", "Sb", "Al", "Ga", "Sb", "Ga", "Sb", "Al", "Sb", "Al", "Sb", "Sb", "Sb", "Ga", "Ga", "Sn", "Sn", "Sb", "Sn", "Sn", "Sn", "Sn", "Sn", "Sn", "Sn", "Sn", "Sn", "Sn", "Sn", "Sn", "Sn", "Sn", "Sn", "Sn", "Sn"], "cartesian_positions_angstrom": [[1.423, 3.809, -18.652], [-2.923, 3.71, -18.643], [-6.427, 1.634, -16.878], [-2.158, 1.546, -16.85], [-8.592, 5.948, -16.925], [-4.298, 5.836, -16.978], [-6.577, 2.963, -14.354], [-2.117, 2.959, -14.363], [-8.708, 4.79, -14.299], [-4.346, 4.7, -14.26], [-8.708, 6.132, -12.024], [-4.345, 6.126, -11.983], [-6.523, 1.499, -11.927], [-2.173, 1.503, -11.928], [-8.712, 4.628, -9.825], [-4.353, 4.614, -9.798], [-2.17, 3.098, -9.784], [-6.537, 3.098, -9.785], [-6.537, 1.539, -7.631], [-2.172, 1.538, -7.63], [-8.713, 6.15, -7.623], [-4.356, 6.165, -7.614], [-4.358, 4.62, -5.448], [-6.537, 3.076, -5.448], [0.0, 4.62, -5.448], [-2.179, 3.076, -5.448], [-4.358, 0.0, -3.269], [-6.537, 1.532, -3.269], [0.0, 0.0, -3.269], [-2.179, 1.532, -3.269], [-4.358, 4.62, -1.09], [-6.537, 3.076, -1.09], [0.0, 4.62, -1.09], [-2.179, 3.076, -1.09], [-4.358, 0.0, 1.09], [-6.537, 1.532, 1.09], [0.0, 0.0, 1.09], [-2.179, 1.532, 1.09], [-4.358, 4.62, 3.269], [-6.537, 3.076, 3.269], [0.0, 4.62, 3.269], [-2.179, 3.076, 3.269], [-4.358, 0.0, 5.448], [-6.537, 1.532, 5.448], [0.0, 0.0, 5.448], [-2.179, 1.532, 5.448], [-6.547, 3.09, 7.598], [-4.366, 4.613, 7.633], [-2.182, 3.101, 7.591], [-0.003, 4.628, 7.661], [-6.52, 1.488, 9.734], [-2.176, 1.493, 9.718], [-4.346, 6.118, 9.835], [0.008, -0.016, 9.877], [-6.663, 3.093, 12.079], [-2.168, 3.028, 12.114], [-4.385, 4.782, 12.15], [-0.083, 4.945, 12.258], [-3.094, 5.175, 14.887], [-7.518, 5.245, 14.91], [-6.848, 1.99, 14.718], [-2.578, 1.948, 14.726], [-5.15, 5.227, 16.985], [-4.782, 2.176, 16.694], [-0.8, -0.859, 17.036], [-0.418, 2.243, 16.596], [-3.048, 5.207, 19.141], [-2.6, 2.159, 18.92], [-7.385, -0.93, 19.093], [-7.019, 2.172, 18.897], [-5.346, -0.934, 21.267], [-4.784, 2.051, 20.997], [-0.406, 1.986, 21.032], [-0.96, 5.16, 21.337]]}, "structure_relaxed_in_r2scan": {"lattice_angstrom": [[0.0, 6.152, 0.0], [-8.716, 0.0, 0.0], [0.075, -0.311, 41.192]], "species": ["Sn", "Sn", "Sn", "Sn", "Sn", "Sn", "Sn", "Sn", "Sn", "Sb", "Ga", "Ga", "Sb", "Sb", "Sb", "Sb", "Al", "Al", "Sb", "Sb", "Ga", "Ga", "Sb", "Al", "Sb", "Al", "Ga", "Sb", "Ga", "Sb", "Sb", "Al", "Sb", "Al", "Ga", "Sb", "Ga", "Sb", "Sb", "Al", "Sb", "Al", "Ga", "Sb", "Ga", "Sb", "Al", "Sb", "Al", "Sb", "Sb", "Sb", "Ga", "Ga", "Sn", "Sn", "Sb", "Sn", "Sn", "Sn", "Sn", "Sn", "Sn", "Sn", "Sn", "Sn", "Sn", "Sn", "Sn", "Sn", "Sn", "Sn", "Sn", "Sn"], "cartesian_positions_angstrom": [[1.524, 3.737, -18.625], [-2.838, 3.61, -18.643], [-6.439, 1.612, -16.817], [-2.199, 1.545, -16.749], [-8.653, 5.993, -17.01], [-4.331, 5.843, -17.048], [-6.592, 2.986, -14.342], [-2.152, 2.997, -14.329], [-8.721, 4.818, -14.372], [-4.372, 4.743, -14.298], [-8.716, 6.129, -12.073], [-4.359, 6.136, -12.004], [-6.538, 1.504, -11.932], [-2.181, 1.503, -11.926], [-8.715, 4.638, -9.845], [-4.356, 4.624, -9.808], [-2.173, 3.097, -9.786], [-6.538, 3.098, -9.79], [-6.541, 1.532, -7.628], [-2.174, 1.531, -7.625], [-8.715, 6.143, -7.638], [-4.358, 6.159, -7.625], [-4.358, 4.62, -5.448], [-6.537, 3.076, -5.448], [0.0, 4.62, -5.448], [-2.179, 3.076, -5.448], [-4.358, 0.0, -3.269], [-6.537, 1.532, -3.269], [0.0, 0.0, -3.269], [-2.179, 1.532, -3.269], [-4.358, 4.62, -1.09], [-6.537, 3.076, -1.09], [0.0, 4.62, -1.09], [-2.179, 3.076, -1.09], [-4.358, 0.0, 1.09], [-6.537, 1.532, 1.09], [0.0, 0.0, 1.09], [-2.179, 1.532, 1.09], [-4.358, 4.62, 3.269], [-6.537, 3.076, 3.269], [0.0, 4.62, 3.269], [-2.179, 3.076, 3.269], [-4.358, 0.0, 5.448], [-6.537, 1.532, 5.448], [0.0, 0.0, 5.448], [-2.179, 1.532, 5.448], [-6.561, 3.084, 7.627], [-4.378, 4.614, 7.629], [-2.192, 3.097, 7.614], [-0.015, 4.636, 7.665], [-6.545, 1.477, 9.761], [-2.205, 1.495, 9.742], [-4.369, 6.106, 9.844], [-0.027, -0.022, 9.902], [-6.683, 3.074, 12.122], [-2.233, 3.02, 12.161], [-4.428, 4.841, 12.209], [-0.108, 4.952, 12.296], [-2.909, 5.054, 14.861], [-7.381, 5.245, 14.862], [-6.918, 2.015, 14.765], [-2.709, 1.847, 14.724], [-5.044, 5.324, 16.9], [-4.816, 2.294, 16.726], [-0.69, -0.91, 16.974], [-0.502, 2.236, 16.553], [-2.903, 5.253, 19.018], [-2.663, 2.159, 18.9], [-7.234, -0.848, 18.964], [-7.128, 2.21, 18.817], [-5.17, -0.93, 21.068], [-4.877, 2.028, 20.938], [-0.446, 1.952, 21.0], [-0.792, 5.157, 21.155]]}}, {"contact_face": "(110)", "contact_strains_percent": [3.4, -2.2], "area_angstrom2": 107.2, "formula": "Al24Ga27Sb52Sn65", "electron_barrier_eV": 0.42, "hole_barrier_eV": 0.43, "interface_energy_J_per_m2": 0.35, "rough_electron_barriers_at_the_semiconductors_upper_and_lower_faces_from_the_field_in_its_middle_eV": [0.49, 0.35], "k_mesh": [4, 2, 1], "largest_force_eV_per_angstrom": 0.056, "relaxation_settled": true, "thickest_mixed_layer_angstrom": 0.0, "contact_atoms": 65, "contact_atoms_over_3.6_angstrom_from_the_semiconductors": 49, "structure_from_the_learned_potential": {"lattice_angstrom": [[8.716, 0.0, 0.0], [0.0, 12.304, 0.0], [-2.415, -3.038, 46.121]], "species": ["Sn", "Sn", "Sn", "Sn", "Sn", "Sn", "Sn", "Sn", "Sn", "Sn", "Sn", "Sn", "Sn", "Sn", "Sn", "Sn", "Sn", "Ga", "Ga", "Ga", "Sb", "Sb", "Sb", "Sb", "Sb", "Sb", "Sb", "Al", "Al", "Al", "Al", "Sb", "Ga", "Sb", "Sb", "Ga", "Ga", "Sb", "Sb", "Ga", "Sb", "Al", "Sb", "Al", "Sb", "Al", "Sb", "Al", "Ga", "Sb", "Ga", "Sb", "Ga", "Sb", "Ga", "Sb", "Sb", "Al", "Sb", "Al", "Sb", "Al", "Sb", "Al", "Ga", "Sb", "Ga", "Sb", "Ga", "Sb", "Ga", "Sb", "Sb", "Al", "Sb", "Al", "Sb", "Al", "Sb", "Al", "Ga", "Sb", "Ga", "Sb", "Ga", "Sb", "Ga", "Sb", "Sb", "Sb", "Al", "Al", "Sb", "Sb", "Al", "Al", "Ga", "Ga", "Ga", "Ga", "Sb", "Sb", "Sb", "Sb", "Al", "Al", "Sb", "Sb", "Al", "Al", "Sb", "Sb", "Sb", "Sb", "Sb", "Sb", "Ga", "Ga", "Ga", "Ga", "Sn", "Sn", "Sn", "Sn", "Sn", "Sn", "Sn", "Sn", "Sn", "Sn", "Sn", "Sn", "Sn", "Sn", "Sn", "Sn", "Sn", "Sn", "Sn", "Sn", "Sn", "Sn", "Sn", "Sn", "Sn", "Sn", "Sn", "Sn", "Sn", "Sn", "Sn", "Sn", "Sn", "Sn", "Sn", "Sn", "Sn", "Sn", "Sn", "Sn", "Sn", "Sn", "Sn", "Sn", "Sn", "Sn", "Sn", "Sn"], "cartesian_positions_angstrom": [[0.164, 11.898, -16.91], [4.521, 11.903, -16.886], [3.295, 2.2, -17.114], [5.978, 8.193, -17.016], [1.606, 8.217, -17.023], [7.655, 2.198, -17.13], [2.142, 5.391, -16.785], [6.646, 5.38, -16.801], [4.335, 4.66, -14.728], [2.086, 2.806, -14.509], [-0.018, 4.802, -14.531], [6.571, 2.829, -14.492], [6.542, 9.235, -14.402], [2.165, 9.235, -14.401], [4.362, 10.95, -14.214], [0.005, 10.982, -14.223], [4.38, 6.014, -12.2], [8.739, 6.049, -12.162], [4.356, 0.025, -11.964], [0.001, 0.033, -11.954], [6.639, 7.697, -12.002], [2.186, 1.532, -11.923], [6.538, 1.526, -11.92], [2.112, 7.697, -11.999], [4.366, 10.769, -9.81], [8.716, 4.66, -9.859], [8.724, 10.764, -9.809], [6.542, 9.242, -9.802], [6.568, 3.098, -9.785], [2.191, 9.244, -9.8], [2.146, 3.1, -9.785], [4.359, 4.588, -9.732], [8.719, 6.149, -7.634], [6.551, 7.696, -7.637], [2.173, 7.696, -7.637], [8.72, 12.298, -7.618], [4.361, 12.308, -7.62], [6.547, 1.536, -7.629], [2.177, 1.537, -7.63], [4.361, 6.193, -7.593], [8.716, 10.772, -5.448], [6.537, 9.228, -5.448], [8.716, 4.62, -5.448], [6.537, 3.076, -5.448], [4.358, 10.772, -5.448], [2.179, 9.228, -5.448], [4.358, 4.62, -5.448], [2.179, 3.076, -5.448], [8.716, 0.0, -3.269], [6.537, 7.684, -3.269], [8.716, 6.152, -3.269], [6.537, 1.532, -3.269], [4.358, 0.0, -3.269], [2.179, 7.684, -3.269], [4.358, 6.152, -3.269], [2.179, 1.532, -3.269], [8.716, 10.772, -1.09], [6.537, 9.228, -1.09], [8.716, 4.62, -1.09], [6.537, 3.076, -1.09], [4.358, 10.772, -1.09], [2.179, 9.228, -1.09], [4.358, 4.62, -1.09], [2.179, 3.076, -1.09], [8.716, 0.0, 1.09], [6.537, 7.684, 1.09], [8.716, 6.152, 1.09], [6.537, 1.532, 1.09], [4.358, 0.0, 1.09], [2.179, 7.684, 1.09], [4.358, 6.152, 1.09], [2.179, 1.532, 1.09], [8.716, 10.772, 3.269], [6.537, 9.228, 3.269], [8.716, 4.62, 3.269], [6.537, 3.076, 3.269], [4.358, 10.772, 3.269], [2.179, 9.228, 3.269], [4.358, 4.62, 3.269], [2.179, 3.076, 3.269], [8.716, 0.0, 5.448], [6.537, 7.684, 5.448], [8.716, 6.152, 5.448], [6.537, 1.532, 5.448], [4.358, 0.0, 5.448], [2.179, 7.684, 5.448], [4.358, 6.152, 5.448], [2.179, 1.532, 5.448], [4.352, 10.758, 7.624], [8.711, 10.758, 7.625], [6.531, 3.074, 7.616], [2.173, 3.074, 7.616], [4.353, 4.609, 7.623], [8.711, 4.609, 7.623], [6.531, 9.219, 7.633], [2.172, 9.218, 7.633], [8.707, 12.298, 9.797], [4.349, 12.298, 9.797], [4.35, 6.148, 9.794], [8.707, 6.148, 9.794], [6.529, 1.535, 9.797], [2.171, 1.535, 9.797], [2.172, 7.68, 9.823], [6.53, 7.681, 9.823], [6.522, 3.111, 11.944], [2.164, 3.111, 11.943], [-0.008, 10.734, 11.966], [4.35, 10.732, 11.965], [2.168, 9.214, 12.009], [6.528, 9.214, 12.009], [4.343, 4.643, 11.995], [8.701, 4.642, 11.995], [6.533, 1.42, 14.024], [2.176, 1.422, 14.023], [6.511, 7.709, 14.221], [2.151, 7.709, 14.221], [8.708, 12.224, 14.155], [4.348, 12.224, 14.154], [-0.021, 6.195, 14.17], [4.336, 6.197, 14.169], [8.712, 10.916, 16.47], [4.348, 10.915, 16.468], [0.01, 4.671, 16.325], [4.368, 4.673, 16.322], [6.531, 2.945, 16.384], [2.174, 2.945, 16.385], [2.184, 9.032, 16.821], [6.543, 9.039, 16.815], [-0.049, 8.303, 18.985], [4.323, 8.307, 18.993], [7.8, 11.683, 19.112], [3.432, 11.674, 19.108], [2.046, 1.89, 19.007], [6.397, 1.89, 19.006], [0.629, 5.535, 18.952], [4.988, 5.535, 18.949], [1.208, 10.548, 20.8], [2.483, 7.766, 21.358], [5.572, 10.57, 20.805], [0.053, 1.721, 21.145], [2.855, 4.395, 20.448], [6.834, 7.76, 21.355], [4.413, 1.711, 21.15], [7.21, 4.394, 20.449], [6.753, 12.67, 22.951], [7.98, 9.928, 23.107], [2.376, 12.638, 22.912], [5.824, 3.794, 22.991], [0.372, 6.551, 23.123], [3.641, 9.919, 23.113], [1.468, 3.794, 22.988], [4.722, 6.556, 23.139], [1.346, 9.605, 25.226], [2.58, 6.873, 25.257], [5.705, 9.588, 25.241], [0.293, 13.12, 25.006], [3.58, 3.609, 25.107], [6.958, 6.877, 25.242], [4.607, 13.12, 24.994], [7.941, 3.604, 25.107], [7.733, 11.106, 26.818], [-0.049, 7.768, 27.603], [3.377, 11.104, 26.811], [6.426, 1.608, 27.242], [1.37, 4.765, 27.116], [4.292, 7.758, 27.61], [2.06, 1.602, 27.316], [5.725, 4.802, 27.094]]}, "structure_relaxed_in_r2scan": {"lattice_angstrom": [[8.716, 0.0, 0.0], [0.0, 12.304, 0.0], [-2.348, -3.171, 46.154]], "species": ["Sn", "Sn", "Sn", "Sn", "Sn", "Sn", "Sn", "Sn", "Sn", "Sn", "Sn", "Sn", "Sn", "Sn", "Sn", "Sn", "Sn", "Ga", "Ga", "Ga", "Sb", "Sb", "Sb", "Sb", "Sb", "Sb", "Sb", "Al", "Al", "Al", "Al", "Sb", "Ga", "Sb", "Sb", "Ga", "Ga", "Sb", "Sb", "Ga", "Sb", "Al", "Sb", "Al", "Sb", "Al", "Sb", "Al", "Ga", "Sb", "Ga", "Sb", "Ga", "Sb", "Ga", "Sb", "Sb", "Al", "Sb", "Al", "Sb", "Al", "Sb", "Al", "Ga", "Sb", "Ga", "Sb", "Ga", "Sb", "Ga", "Sb", "Sb", "Al", "Sb", "Al", "Sb", "Al", "Sb", "Al", "Ga", "Sb", "Ga", "Sb", "Ga", "Sb", "Ga", "Sb", "Sb", "Sb", "Al", "Al", "Sb", "Sb", "Al", "Al", "Ga", "Ga", "Ga", "Ga", "Sb", "Sb", "Sb", "Sb", "Al", "Al", "Sb", "Sb", "Al", "Al", "Sb", "Sb", "Sb", "Sb", "Sb", "Sb", "Ga", "Ga", "Ga", "Ga", "Sn", "Sn", "Sn", "Sn", "Sn", "Sn", "Sn", "Sn", "Sn", "Sn", "Sn", "Sn", "Sn", "Sn", "Sn", "Sn", "Sn", "Sn", "Sn", "Sn", "Sn", "Sn", "Sn", "Sn", "Sn", "Sn", "Sn", "Sn", "Sn", "Sn", "Sn", "Sn", "Sn", "Sn", "Sn", "Sn", "Sn", "Sn", "Sn", "Sn", "Sn", "Sn", "Sn", "Sn", "Sn", "Sn", "Sn", "Sn"], "cartesian_positions_angstrom": [[0.156, 11.907, -16.9], [4.512, 11.906, -16.881], [3.24, 2.19, -17.141], [5.936, 8.227, -17.044], [1.563, 8.257, -17.054], [7.596, 2.194, -17.148], [2.113, 5.425, -16.791], [6.594, 5.405, -16.797], [4.34, 4.687, -14.743], [2.11, 2.827, -14.482], [-0.005, 4.833, -14.551], [6.592, 2.856, -14.456], [6.556, 9.224, -14.411], [2.181, 9.223, -14.41], [4.376, 10.937, -14.203], [0.02, 10.962, -14.211], [4.397, 6.014, -12.197], [8.755, 6.034, -12.164], [4.357, 0.0, -11.96], [0.003, 0.004, -11.951], [6.665, 7.695, -12.006], [2.189, 1.499, -11.918], [6.542, 1.493, -11.913], [2.12, 7.693, -12.005], [4.37, 10.761, -9.803], [8.723, 4.65, -9.856], [8.728, 10.762, -9.796], [6.551, 9.236, -9.803], [6.571, 3.082, -9.79], [2.194, 9.236, -9.803], [2.154, 3.082, -9.791], [4.365, 4.58, -9.734], [8.719, 6.14, -7.643], [6.549, 7.681, -7.632], [2.174, 7.681, -7.632], [8.724, 12.298, -7.621], [4.365, 12.3, -7.627], [6.548, 1.524, -7.622], [2.183, 1.525, -7.623], [4.361, 6.179, -7.605], [8.716, 10.772, -5.448], [6.537, 9.228, -5.448], [8.716, 4.62, -5.448], [6.537, 3.076, -5.448], [4.358, 10.772, -5.448], [2.179, 9.228, -5.448], [4.358, 4.62, -5.448], [2.179, 3.076, -5.448], [8.716, 0.0, -3.269], [6.537, 7.684, -3.269], [8.716, 6.152, -3.269], [6.537, 1.532, -3.269], [4.358, 0.0, -3.269], [2.179, 7.684, -3.269], [4.358, 6.152, -3.269], [2.179, 1.532, -3.269], [8.716, 10.772, -1.09], [6.537, 9.228, -1.09], [8.716, 4.62, -1.09], [6.537, 3.076, -1.09], [4.358, 10.772, -1.09], [2.179, 9.228, -1.09], [4.358, 4.62, -1.09], [2.179, 3.076, -1.09], [8.716, 0.0, 1.09], [6.537, 7.684, 1.09], [8.716, 6.152, 1.09], [6.537, 1.532, 1.09], [4.358, 0.0, 1.09], [2.179, 7.684, 1.09], [4.358, 6.152, 1.09], [2.179, 1.532, 1.09], [8.716, 10.772, 3.269], [6.537, 9.228, 3.269], [8.716, 4.62, 3.269], [6.537, 3.076, 3.269], [4.358, 10.772, 3.269], [2.179, 9.228, 3.269], [4.358, 4.62, 3.269], [2.179, 3.076, 3.269], [8.716, 0.0, 5.448], [6.537, 7.684, 5.448], [8.716, 6.152, 5.448], [6.537, 1.532, 5.448], [4.358, 0.0, 5.448], [2.179, 7.684, 5.448], [4.358, 6.152, 5.448], [2.179, 1.532, 5.448], [4.352, 10.774, 7.626], [8.71, 10.774, 7.626], [6.532, 3.079, 7.621], [2.174, 3.08, 7.621], [4.353, 4.622, 7.623], [8.711, 4.622, 7.623], [6.531, 9.227, 7.637], [2.172, 9.227, 7.638], [8.706, 12.307, 9.805], [4.348, 12.307, 9.805], [4.348, 6.156, 9.799], [8.706, 6.156, 9.799], [6.526, 1.536, 9.798], [2.168, 1.536, 9.798], [2.169, 7.679, 9.821], [6.527, 7.679, 9.82], [6.516, 3.124, 11.949], [2.157, 3.125, 11.948], [-0.009, 10.749, 11.961], [4.349, 10.749, 11.961], [2.168, 9.226, 12.009], [6.526, 9.227, 12.007], [4.334, 4.658, 11.992], [8.692, 4.658, 11.993], [6.528, 1.432, 14.01], [2.17, 1.434, 14.009], [6.497, 7.716, 14.219], [2.139, 7.715, 14.224], [8.7, 12.244, 14.153], [4.34, 12.244, 14.152], [-0.035, 6.202, 14.174], [4.324, 6.203, 14.172], [8.685, 10.907, 16.443], [4.322, 10.908, 16.442], [-0.005, 4.681, 16.32], [4.355, 4.68, 16.316], [6.522, 2.954, 16.359], [2.164, 2.955, 16.359], [2.173, 9.015, 16.831], [6.531, 9.02, 16.823], [0.039, 8.268, 18.986], [4.412, 8.269, 18.984], [7.816, 11.696, 19.106], [3.458, 11.703, 19.104], [2.03, 1.903, 18.998], [6.385, 1.894, 18.996], [0.66, 5.488, 18.964], [5.019, 5.487, 18.959], [1.212, 10.55, 20.787], [2.458, 7.751, 21.301], [5.566, 10.557, 20.79], [0.061, 1.72, 21.17], [2.897, 4.388, 20.49], [6.817, 7.756, 21.309], [4.424, 1.727, 21.176], [7.252, 4.383, 20.489], [6.748, 12.719, 22.962], [7.955, 9.942, 23.096], [2.387, 12.711, 22.94], [5.808, 3.774, 23.017], [0.379, 6.625, 23.167], [3.603, 9.932, 23.096], [1.447, 3.772, 23.012], [4.732, 6.634, 23.174], [1.353, 9.578, 25.191], [2.57, 6.832, 25.278], [5.712, 9.578, 25.195], [0.242, 13.073, 25.02], [3.584, 3.605, 25.097], [6.943, 6.843, 25.266], [4.567, 13.076, 25.016], [7.947, 3.594, 25.108], [7.688, 11.086, 26.851], [0.008, 7.732, 27.588], [3.335, 11.078, 26.841], [6.422, 1.645, 27.239], [1.37, 4.756, 27.094], [4.351, 7.728, 27.596], [2.054, 1.632, 27.302], [5.721, 4.783, 27.072]]}}, {"contact_face": "(110)", "contact_strains_percent": [4.3, -3.0], "area_angstrom2": 107.2, "formula": "Al24Ga28Sb52Sn65", "electron_barrier_eV": 0.53, "hole_barrier_eV": 0.32, "interface_energy_J_per_m2": 0.36, "k_mesh": [4, 2, 1], "largest_force_eV_per_angstrom": 0.056, "relaxation_settled": true, "thickest_mixed_layer_angstrom": 0.0, "contact_atoms": 65, "contact_atoms_over_3.6_angstrom_from_the_semiconductors": 49, "structure_from_the_learned_potential": {"lattice_angstrom": [[-8.716, 0.0, 0.0], [-4.358, -12.304, 0.0], [-1.158, 2.435, 46.711]], "species": ["Sn", "Sn", "Sn", "Sn", "Sn", "Sn", "Sn", "Sn", "Sn", "Sn", "Sn", "Sn", "Sn", "Sn", "Sn", "Sn", "Sn", "Ga", "Ga", "Sb", "Ga", "Sb", "Ga", "Sb", "Sb", "Sb", "Sb", "Al", "Al", "Sb", "Sb", "Al", "Al", "Ga", "Ga", "Sb", "Sb", "Ga", "Sb", "Sb", "Ga", "Sb", "Al", "Sb", "Al", "Sb", "Al", "Sb", "Al", "Ga", "Sb", "Ga", "Sb", "Ga", "Sb", "Ga", "Sb", "Sb", "Al", "Sb", "Al", "Sb", "Al", "Sb", "Al", "Ga", "Sb", "Ga", "Sb", "Ga", "Sb", "Ga", "Sb", "Sb", "Al", "Sb", "Al", "Sb", "Al", "Sb", "Al", "Ga", "Sb", "Ga", "Sb", "Ga", "Sb", "Ga", "Sb", "Sb", "Sb", "Sb", "Al", "Al", "Al", "Sb", "Al", "Ga", "Ga", "Sb", "Sb", "Ga", "Sb", "Ga", "Sb", "Al", "Al", "Sb", "Sb", "Al", "Sb", "Al", "Sb", "Sb", "Sb", "Ga", "Sb", "Ga", "Ga", "Sb", "Ga", "Sn", "Sn", "Sn", "Sn", "Sn", "Sn", "Sn", "Sn", "Sn", "Sn", "Sn", "Sn", "Sn", "Sn", "Sn", "Sn", "Sn", "Sn", "Sn", "Sn", "Sn", "Sn", "Sn", "Sn", "Sn", "Sn", "Sn", "Sn", "Sn", "Sn", "Sn", "Sn", "Sn", "Sn", "Sn", "Sn", "Sn", "Sn", "Sn", "Sn", "Sn", "Sn", "Sn", "Sn", "Sn", "Sn", "Sn", "Sn"], "cartesian_positions_angstrom": [[-2.312, -3.174, -17.839], [-11.314, -7.704, -17.308], [-8.876, -9.626, -17.306], [-5.704, -10.713, -17.163], [-4.995, -0.374, -16.893], [-7.122, -4.333, -16.581], [-5.342, -6.424, -17.344], [-11.974, -11.714, -16.029], [-9.686, -5.483, -16.049], [-6.505, -9.313, -14.629], [-4.403, -7.416, -14.533], [-11.113, -9.469, -14.348], [-6.468, -3.134, -14.138], [-1.995, -3.129, -14.564], [-4.267, -1.451, -14.318], [-8.579, -1.314, -14.135], [-8.85, -7.703, -14.279], [-8.675, -12.289, -12.066], [-4.295, -6.134, -12.133], [-6.52, -10.716, -12.046], [-8.778, -6.264, -12.008], [-6.561, -4.76, -11.866], [-8.743, 0.002, -11.881], [-2.135, -4.575, -12.011], [-10.899, -10.82, -11.842], [-4.351, -1.518, -9.856], [-4.324, -7.663, -9.895], [-6.518, -9.182, -9.853], [-6.537, -3.059, -9.791], [-8.737, -1.55, -9.744], [-8.71, -7.679, -9.765], [-2.192, -3.078, -9.8], [-10.879, -9.209, -9.745], [-4.344, -0.003, -7.643], [-4.355, -6.173, -7.658], [-6.532, -10.739, -7.664], [-6.517, -4.608, -7.624], [-8.728, 0.013, -7.601], [-2.188, -4.619, -7.627], [-10.894, -10.779, -7.605], [-8.707, -6.124, -7.605], [-8.716, -7.684, -5.448], [-10.896, -9.228, -5.448], [-4.358, -7.684, -5.448], [-6.537, -9.228, -5.448], [-4.358, -1.532, -5.448], [-6.537, -3.076, -5.448], [-8.716, -1.532, -5.448], [-2.179, -3.076, -5.448], [-8.716, -6.152, -3.269], [-10.896, -10.772, -3.269], [-4.358, -6.152, -3.269], [-6.537, -10.772, -3.269], [-4.358, 0.0, -3.269], [-6.537, -4.62, -3.269], [0.0, 0.0, -3.269], [-2.179, -4.62, -3.269], [-8.716, -7.684, -1.09], [-10.896, -9.228, -1.09], [-4.358, -7.684, -1.09], [-6.537, -9.228, -1.09], [-4.358, -1.532, -1.09], [-6.537, -3.076, -1.09], [-8.716, -1.532, -1.09], [-2.179, -3.076, -1.09], [-8.716, -6.152, 1.09], [-10.896, -10.772, 1.09], [-4.358, -6.152, 1.09], [-6.537, -10.772, 1.09], [-4.358, 0.0, 1.09], [-6.537, -4.62, 1.09], [0.0, 0.0, 1.09], [-2.179, -4.62, 1.09], [-8.716, -7.684, 3.269], [-10.896, -9.228, 3.269], [-4.358, -7.684, 3.269], [-6.537, -9.228, 3.269], [-4.358, -1.532, 3.269], [-6.537, -3.076, 3.269], [-8.716, -1.532, 3.269], [-2.179, -3.076, 3.269], [-8.716, -6.152, 5.448], [-10.896, -10.772, 5.448], [-4.358, -6.152, 5.448], [-6.537, -10.772, 5.448], [-4.358, 0.0, 5.448], [-6.537, -4.62, 5.448], [0.0, 0.0, 5.448], [-2.179, -4.62, 5.448], [-8.718, -7.694, 7.63], [-4.358, -1.538, 7.629], [-8.72, -1.544, 7.621], [-6.537, -3.074, 7.617], [-10.899, -9.23, 7.619], [-6.538, -9.23, 7.622], [-4.359, -7.692, 7.634], [-2.185, -3.081, 7.624], [-8.718, -6.148, 9.803], [-4.356, 0.002, 9.805], [-10.897, -10.774, 9.795], [-6.537, -4.622, 9.79], [-8.721, -0.008, 9.794], [-6.537, -10.762, 9.808], [-4.364, -6.164, 9.824], [-2.184, -4.62, 9.809], [-10.89, -9.193, 11.935], [-6.536, -3.083, 11.956], [-4.36, -1.557, 11.982], [-8.729, -7.659, 12.002], [-6.563, -9.204, 11.976], [-8.706, -1.535, 11.979], [-2.172, -3.07, 11.977], [-4.364, -7.688, 12.027], [-6.522, -4.692, 14.093], [-10.864, -10.745, 14.086], [-4.422, -0.083, 14.195], [-6.598, -10.84, 14.085], [-8.722, -6.18, 14.234], [-13.052, -12.247, 14.114], [-2.184, -4.639, 14.15], [-4.334, -6.221, 14.277], [-4.574, -1.447, 16.534], [-8.659, -1.3, 16.354], [-8.588, -7.429, 16.586], [-4.251, -7.759, 16.495], [-10.665, -9.425, 16.639], [-2.178, -2.971, 16.467], [-6.534, -9.381, 16.519], [-6.698, -3.308, 16.552], [-9.778, -11.612, 18.426], [-7.42, -5.29, 18.552], [-6.772, -10.999, 18.871], [-8.397, 0.045, 18.872], [-4.96, -6.804, 19.123], [-1.607, -4.152, 18.998], [-4.153, -2.389, 19.6], [-10.447, -7.11, 19.165], [-2.567, -0.656, 21.414], [-6.326, -3.73, 21.094], [-6.395, -8.801, 20.716], [-8.858, -2.214, 20.702], [-8.664, -7.03, 21.5], [-9.737, -11.511, 21.424], [-3.513, -5.192, 21.17], [-12.339, -9.887, 21.22], [-6.713, -5.674, 23.393], [-10.054, -8.86, 23.298], [-6.419, -1.419, 23.121], [-4.187, -7.445, 23.141], [-8.758, 0.545, 23.424], [-9.673, -4.354, 22.957], [-7.342, -10.48, 23.192], [-3.561, -2.626, 23.412], [-4.314, -0.082, 25.245], [-7.668, -3.302, 25.217], [-8.067, -7.524, 25.539], [-1.396, -1.465, 25.223], [-10.878, -6.172, 25.027], [-11.169, -10.621, 25.501], [-4.62, -4.433, 25.581], [-5.395, -9.19, 25.346], [-8.605, -5.158, 27.544], [-11.695, -8.078, 27.051], [-7.6, 0.117, 28.157], [-5.68, -6.656, 27.418], [-5.92, -11.542, 27.179], [-11.111, -3.354, 27.469], [-8.509, -9.83, 27.618], [-5.621, -1.958, 27.274]]}, "structure_relaxed_in_r2scan": {"lattice_angstrom": [[-8.716, 0.0, 0.0], [-4.358, -12.304, 0.0], [-1.15, 2.555, 46.85]], "species": ["Sn", "Sn", "Sn", "Sn", "Sn", "Sn", "Sn", "Sn", "Sn", "Sn", "Sn", "Sn", "Sn", "Sn", "Sn", "Sn", "Sn", "Ga", "Ga", "Sb", "Ga", "Sb", "Ga", "Sb", "Sb", "Sb", "Sb", "Al", "Al", "Sb", "Sb", "Al", "Al", "Ga", "Ga", "Sb", "Sb", "Ga", "Sb", "Sb", "Ga", "Sb", "Al", "Sb", "Al", "Sb", "Al", "Sb", "Al", "Ga", "Sb", "Ga", "Sb", "Ga", "Sb", "Ga", "Sb", "Sb", "Al", "Sb", "Al", "Sb", "Al", "Sb", "Al", "Ga", "Sb", "Ga", "Sb", "Ga", "Sb", "Ga", "Sb", "Sb", "Al", "Sb", "Al", "Sb", "Al", "Sb", "Al", "Ga", "Sb", "Ga", "Sb", "Ga", "Sb", "Ga", "Sb", "Sb", "Sb", "Sb", "Al", "Al", "Al", "Sb", "Al", "Ga", "Ga", "Sb", "Sb", "Ga", "Sb", "Ga", "Sb", "Al", "Al", "Sb", "Sb", "Al", "Sb", "Al", "Sb", "Sb", "Sb", "Ga", "Sb", "Ga", "Ga", "Sb", "Ga", "Sn", "Sn", "Sn", "Sn", "Sn", "Sn", "Sn", "Sn", "Sn", "Sn", "Sn", "Sn", "Sn", "Sn", "Sn", "Sn", "Sn", "Sn", "Sn", "Sn", "Sn", "Sn", "Sn", "Sn", "Sn", "Sn", "Sn", "Sn", "Sn", "Sn", "Sn", "Sn", "Sn", "Sn", "Sn", "Sn", "Sn", "Sn", "Sn", "Sn", "Sn", "Sn", "Sn", "Sn", "Sn", "Sn", "Sn", "Sn"], "cartesian_positions_angstrom": [[-2.305, -3.075, -17.882], [-11.366, -7.773, -17.319], [-8.975, -9.761, -17.493], [-5.713, -10.775, -17.13], [-5.057, -0.42, -16.86], [-7.072, -4.343, -16.54], [-5.383, -6.444, -17.446], [-11.993, -11.702, -15.97], [-9.639, -5.504, -16.055], [-6.506, -9.303, -14.65], [-4.449, -7.35, -14.548], [-11.181, -9.435, -14.344], [-6.442, -3.123, -14.092], [-1.972, -3.177, -14.556], [-4.22, -1.461, -14.301], [-8.578, -1.344, -14.1], [-8.876, -7.73, -14.261], [-8.659, -12.274, -12.071], [-4.293, -6.128, -12.116], [-6.514, -10.692, -12.058], [-8.779, -6.275, -12.005], [-6.564, -4.77, -11.853], [-8.75, 0.01, -11.877], [-2.128, -4.581, -12.0], [-10.9, -10.815, -11.857], [-4.35, -1.506, -9.86], [-4.322, -7.662, -9.884], [-6.522, -9.174, -9.848], [-6.535, -3.053, -9.792], [-8.735, -1.537, -9.742], [-8.721, -7.677, -9.754], [-2.19, -3.068, -9.793], [-10.883, -9.22, -9.742], [-4.346, -0.004, -7.644], [-4.356, -6.171, -7.656], [-6.534, -10.751, -7.662], [-6.52, -4.614, -7.623], [-8.726, 0.012, -7.6], [-2.191, -4.626, -7.624], [-10.893, -10.79, -7.599], [-8.711, -6.125, -7.606], [-8.716, -7.684, -5.448], [-10.896, -9.228, -5.448], [-4.358, -7.684, -5.448], [-6.537, -9.228, -5.448], [-4.358, -1.532, -5.448], [-6.537, -3.076, -5.448], [-8.716, -1.532, -5.448], [-2.179, -3.076, -5.448], [-8.716, -6.152, -3.269], [-10.896, -10.772, -3.269], [-4.358, -6.152, -3.269], [-6.537, -10.772, -3.269], [-4.358, 0.0, -3.269], [-6.537, -4.62, -3.269], [0.0, 0.0, -3.269], [-2.179, -4.62, -3.269], [-8.716, -7.684, -1.09], [-10.896, -9.228, -1.09], [-4.358, -7.684, -1.09], [-6.537, -9.228, -1.09], [-4.358, -1.532, -1.09], [-6.537, -3.076, -1.09], [-8.716, -1.532, -1.09], [-2.179, -3.076, -1.09], [-8.716, -6.152, 1.09], [-10.896, -10.772, 1.09], [-4.358, -6.152, 1.09], [-6.537, -10.772, 1.09], [-4.358, 0.0, 1.09], [-6.537, -4.62, 1.09], [0.0, 0.0, 1.09], [-2.179, -4.62, 1.09], [-8.716, -7.684, 3.269], [-10.896, -9.228, 3.269], [-4.358, -7.684, 3.269], [-6.537, -9.228, 3.269], [-4.358, -1.532, 3.269], [-6.537, -3.076, 3.269], [-8.716, -1.532, 3.269], [-2.179, -3.076, 3.269], [-8.716, -6.152, 5.448], [-10.896, -10.772, 5.448], [-4.358, -6.152, 5.448], [-6.537, -10.772, 5.448], [-4.358, 0.0, 5.448], [-6.537, -4.62, 5.448], [0.0, 0.0, 5.448], [-2.179, -4.62, 5.448], [-8.718, -7.685, 7.627], [-4.359, -1.532, 7.619], [-8.723, -1.535, 7.616], [-6.539, -3.071, 7.619], [-10.898, -9.226, 7.616], [-6.538, -9.227, 7.624], [-4.36, -7.683, 7.63], [-2.184, -3.079, 7.626], [-8.719, -6.15, 9.803], [-4.359, 0.006, 9.789], [-10.903, -10.782, 9.78], [-6.544, -4.627, 9.785], [-8.725, -0.008, 9.791], [-6.541, -10.768, 9.804], [-4.368, -6.156, 9.815], [-2.185, -4.632, 9.8], [-10.893, -9.184, 11.911], [-6.54, -3.083, 11.954], [-4.366, -1.56, 11.94], [-8.73, -7.65, 11.999], [-6.564, -9.207, 11.976], [-8.716, -1.541, 11.962], [-2.184, -3.077, 11.968], [-4.369, -7.682, 12.004], [-6.532, -4.692, 14.093], [-10.87, -10.768, 14.03], [-4.427, -0.092, 14.14], [-6.6, -10.858, 14.073], [-8.74, -6.159, 14.224], [-13.056, -12.271, 14.1], [-2.218, -4.636, 14.145], [-4.356, -6.236, 14.259], [-4.65, -1.409, 16.483], [-8.677, -1.32, 16.334], [-8.546, -7.446, 16.548], [-4.248, -7.788, 16.454], [-10.643, -9.417, 16.535], [-2.247, -2.918, 16.422], [-6.515, -9.439, 16.52], [-6.73, -3.329, 16.557], [-9.818, -11.573, 18.357], [-7.378, -5.348, 18.575], [-6.823, -11.121, 18.831], [-8.383, 0.101, 18.814], [-4.897, -6.826, 19.094], [-1.698, -4.156, 18.926], [-4.274, -2.395, 19.612], [-10.278, -7.071, 19.094], [-2.59, -0.797, 21.443], [-6.424, -3.692, 21.244], [-6.382, -8.865, 20.618], [-8.913, -2.255, 20.524], [-8.591, -7.074, 21.556], [-9.754, -11.615, 21.379], [-3.552, -5.147, 21.154], [-12.334, -9.917, 21.375], [-6.662, -5.721, 23.499], [-10.025, -8.961, 23.288], [-6.277, -1.452, 23.312], [-4.172, -7.433, 23.099], [-8.636, 0.613, 23.689], [-9.634, -4.406, 22.905], [-7.221, -10.566, 23.078], [-3.442, -2.673, 23.592], [-4.287, -0.055, 25.206], [-7.794, -3.37, 25.153], [-8.076, -7.525, 25.637], [-1.397, -1.413, 25.397], [-10.901, -6.201, 24.944], [-11.056, -10.57, 25.69], [-4.694, -4.393, 25.713], [-5.43, -9.138, 25.337], [-8.675, -5.065, 27.566], [-11.824, -8.005, 27.024], [-7.557, 0.179, 28.285], [-5.766, -6.571, 27.551], [-5.846, -11.412, 27.271], [-11.186, -3.25, 27.696], [-8.547, -9.766, 27.8], [-5.531, -1.846, 27.364]]}}], "notes_on_the_results": {"notes": ["the search could add or remove atoms at the chemical potentials given, as if from a reservoir, and the interface energy includes what that gained; had the two crystals been their only source, with pure elements left over or the alloy's proportions shifted, the same cells would give 0.32 J/m², or less if those elements reacted in turn", "in cell 2 the thin contact has sheared, changed its structure or lost its order, as most atoms in its middle have left its crystal's sites, and the interface energy includes what that gained"]}, "run_times": ["structure search with the learned potential PET-MAD, 5 runs (74 to 169 atoms): 578 to 1,066 s each on 16 vCPUs (AMD EPYC).", "r²SCAN relaxation in our DFT code, 2 runs (74 to 114 atoms): 95 to 153 s each on 16 vCPUs (AMD EPYC).", "r²SCAN single point in our DFT code (114 atoms): 901 s on 16 vCPUs (Intel Xeon).", "r²SCAN single point in our DFT code (74 atoms): 97 s on 16 vCPUs (AMD EPYC).", "r²SCAN relaxation in our DFT code, 2 runs (168 to 169 atoms): 317 to 723 s each on 60 vCPUs (AMD EPYC, Intel Xeon).", "r²SCAN single point in our DFT code, 2 runs (168 to 169 atoms): 201 to 211 s each on 60 vCPUs (Intel Xeon)."]}